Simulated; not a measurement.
{"formula": "Ti4PdAl5", "space_group": "P4/mmm", "property": "orbital make-up of the electronic states", "method": {"name": "r²SCAN, with Löwdin's projections of the states", "program": "our DFT code", "known_error": "In our tests on 61 crystals, our DFT code and VASP agreed within 0.05 eV on a centre and 1 point on a share nine times in ten, but another choice of orbitals often changes a share by 10 to 60% of itself, and typically moves a centre by 0.1 eV, or by 0.3 for an early metal's d and 0.7 for a metal's p."}, "notes": ["Our DFT code projects the states on free atoms' orbitals, made orthogonal by Löwdin's method, and our own script averages over energy, so counts and shares are approximate.", "A shell's centre is the mean energy of the middle 80% of its filled states, over all its element's atoms, and its marks are the means around their 10% and 90% points. Its count includes its share of the bonds, so a formally empty shell has one too.", "Energies are from the Fermi level, and states are counted down to −12 eV, or −17 for Ti 3d and Al 3p. A shell may have gaps between its marks, so its centre is a mean and needn't be a level. Weight in a distant band can pull a mark far out, and the centre too.", "Densities of states are of both spins, and are converged to about 5%, except beside narrow peaks and in dips. Those at the Fermi level are averaged over about 0.1 eV, so beside a steep edge they take in its tail.", "The rest of the states lies in shells that aren't named, such as most elements' outer s, or in no orbital, as between the atoms. Most metals' empty p shells aren't projected on, so their neighbours' counts and shares take in part of that weight."], "caution": "The crystal's structure or ground state is in some doubt; see the notes after the results.", "values": {"filled_shells": {"Ti 3d": {"electrons_per_atom": 3.0, "centre_eV": -1.38, "lower_mark_eV": -3.8, "upper_mark_eV": -0.2}, "Pd 4d": {"electrons_per_atom": 9.4, "centre_eV": -4.15, "lower_mark_eV": -6.2, "upper_mark_eV": -2.2}, "Al 3p": {"electrons_per_atom": 2.4, "centre_eV": -3.2, "lower_mark_eV": -6.9, "upper_mark_eV": -0.9}}, "states_at_the_fermi_level_per_eV_per_atom": 0.64, "mean_states_per_eV_per_atom_in_ranges_from_the_fermi_level": {"−1.5 to 0 eV": 0.69, "−0.3 to 0 eV": 0.7, "0 to 0.3 eV": 0.57, "0 to 1.5 eV": 0.59}, "shares_at_the_fermi_level_percent": {"Ti 3d": 73, "Al 3p": 16, "Pd 4d": 3, "the rest": 8}, "states_at_the_fermi_level_per_eV_per_atom_of_its_element": {"Ti 3d": 1.17, "Pd 4d": 0.19, "Al 3p": 0.21}}, "structure": {"cell": {"a": 2.847, "c": 19.417}, "sites": [["Ti", "2g", 0, 0, 0.1884], ["Ti", "2g", 0, 0, 0.3961], ["Pd", "1a", 0, 0, 0], ["Al", "1d", 0.5, 0.5, 0.5], ["Al", "2h", 0.5, 0.5, 0.0877], ["Al", "2h", 0.5, 0.5, 0.2927]], "relaxed_in": "r²SCAN", "starting_structure": "a calculated one from the Alexandria database"}, "ground_state": {"method": "r²SCAN", "program": "our DFT code", "energy_above_hull_meV_per_atom": 16, "magnetic_order": "antiferromagnetic", "kind_of_order_is_decided_in_this_method": false}, "notes_on_the_results": {"notes": ["Within 1.5 eV of the Fermi level the density of states, per eV and atom and averaged over about 0.1 eV, is highest (0.86) at the upper end of that range. Within 1.5 eV of the Fermi level it is lowest (0.51) at +0.70 eV.", "The remaining notes are on the crystal's structure and ground state.", "The magnetic order is undecided, since the lowest states are too close to rank with confidence. Only some starts reach its moments, and DFT often gives such a metal moments that the real one lacks, so this one's may not be real."]}, "run_times": {"this_property": ["Our DFT code, r²SCAN single point with density of states (20 atoms, 243 k-points, 1,024-point k-mesh for the density of states, spin-polarised): 53 s on 16 vCPUs (AMD EPYC)."]}}